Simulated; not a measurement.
{"material": "Fm-3m YB₁₂(110) on P6₃/mcm Ti₅Si₃(10-10)", "family": "joints between two conductors", "design": {"substrate": "Ti5Si3", "film": "YB12", "fit": 1}, "method": "One abrupt interface between two stoichiometric slabs in vacuum, at 0 K, with the film strained to the substrate. Indices are on the axes of each space group's standard setting. Each crystal was relaxed beforehand in r²SCAN+rVV10 in VASP. The learned potential PET-MAD ranked its faces and endings, and with D3 chose the arrangement, and but for magnetic metals and some other magnets set the film's thinning and inner displacements and each slab's far face, which DFT holds as they are. r²SCAN+rVV10 in our DFT code (PAW, 480 eV, dipole correction) relaxed up to 6 Å on each side of the interface, and the same atoms of each slab alone, for up to three pairs of endings. The values are those of the pair with the highest work of separation less the cost of its two cuts, which is the potential's less what the bare slabs gain in DFT.", "check_against_measurements": {"summary": "The works were compared with published values for 30 pairs. The 6 pairs of solid elements, whose values rest on estimated surface energies, were 0.27 J/m² off (root mean square), but the 24 of a metal on a carbide, nitride or boride, mostly measured as liquid drops and then raised by 28% (the median by which the solid metals' calculated surface energies exceed their liquids' measured surface tensions), were 1.3 J/m² too high on average, and their differences hardly beat predicting none (1.15 against 1.26 J/m²). The work functions of 41 faces, nearly all of elements, were 0.31 eV off, and 0.11 eV too low on average. Works between other compounds, and the distance, are unchecked. About a fifth of the library was added after this comparison: most of its magnets, ordered alloys and semimetals, every crystal of over 24 atoms, and those with Pr, Nd or a noble gas.", "properties": {"work of separation": {"bar": "missed, with an error in a change of 1.18 J/m², against a bar of 0.45 and 1.44 for predicting no change", "least_change_taken_as_resolved": "1.45 J/m²"}, "contact potential": {"bar": "missed, with an error in a change of 0.41 eV, against a bar of 0.30 and 0.82 for predicting no change", "least_change_taken_as_resolved": "0.45 eV"}}}, "warnings": ["Nothing tests how far the two crystals would react in time, or whether this interface could be grown. Other faces, endings or oxygen contents can give very different values."], "substrate": {"formula": "Ti5Si3", "space_group": "P6_3/mcm", "lattice_lengths_A": [7.44, 7.44, 5.104], "face": "(10-10)", "cells_in_the_ending": 1, "outer_planes_before_relaxing": "Ti₂, Ti₂ at 0.5 Å, Si₂ at 0.9 Å, Si₂ at 2.3 Å", "on_the_relaxed_bare_face": "each element's outermost atom lies at a depth of 0.0 Å for Ti and 0.6 Å for Si", "bare_work_function_eV": 3.68}, "film": {"formula": "YB12", "space_group": "Fm-3m", "lattice_lengths_A": [7.488, 7.488, 7.488], "face": "(110)", "cells_in_the_ending": 1, "outer_planes_before_relaxing": "B₅, B₅ at 0.9 Å, YB₂ at 1.8 Å, B₅ at 2.7 Å", "on_the_relaxed_bare_face": "each element's outermost atom lies at a depth of 0.0 Å for B and 1.8 Å for Y", "note": "The lattice lengths are the unstrained crystal's, and the bare levels the strained film's.", "bare_work_function_eV": 5.37}, "fit": "1 cell of YB₁₂(110) on 1 of Ti₅Si₃(10-10), with [1-10] along [0001], in 38.0 Å² and 84 atoms; the film is strained by −0.6% and −3.6% in the plane and +0.2% along its normal", "values": {"work_of_separation_J_per_m2": 5.05, "shortest_distance_across_A": 2.12, "contact_potential_eV": 1.69}, "standard_errors": {}, "definitions": {"work_of_separation_J_per_m2": "The energy to part the interface into two relaxed slabs, with the film still strained.", "shortest_distance_across_A": "The shortest distance between an atom of the substrate and one of the film.", "contact_potential_eV": "The film's work function less the substrate's, on the bare faces that join."}, "search": ["the learned potential PET-MAD, with D3's dispersion, relaxed 72 placings of 9 pairs of endings, and has a work of separation of 5.49 J/m² for this one", "Ti₅Si₃ ends, before relaxing and in one cell of its face, in Ti₂, Ti₂ at 0.5 Å, Si₂ at 0.9 Å, Si₂ at 2.3 Å", "YB₁₂ ends, before relaxing and in one cell of its face, in B₅, B₅ at 0.9 Å, YB₂ at 1.8 Å, B₅ at 2.7 Å"], "other_endings": ["in the same DFT with YB₁₂ ending in YB₂, B₅ at 0.9 Å, B₅ at 1.8 Å, YB₂ at 2.6 Å, which ranks 0.55 J/m² behind: contact potential −0.28 eV and work of separation 4.37 J/m², with a bare work function of 3.40 eV for YB₁₂ and B–Si nearest across (its joined cell's furthest atom, of Ti, moved 0.71 Å)", "in the same DFT with Ti₅Si₃ ending in Si₂, Ti₂ at 0.4 Å, Ti₂ at 0.9 Å, Ti₂Si₂ at 2.5 Å, which ranks 0.84 J/m² behind: contact potential +0.73 eV and work of separation 4.18 J/m², with a bare work function of 4.64 eV for Ti₅Si₃ and B–Si nearest across (its joined cell's furthest atom, of Ti, moved 0.55 Å)"], "bonding": "shortest distance across 2.12 Å (B–Ti, the film's atom first); contacts within 1.17 times their covalent radii and 0.7 Å of both atoms' shortest: B–Ti 44.8 per nm² at 2.12–2.64 Å", "structure": {"cell_A": [[5.104, 0.0, 0.0], [0.0, 7.44, 0.0], [0.0, 0.0, 35.84]], "symbols": "Ti Ti Si Si Ti Ti Ti Ti Si Si Si Si Ti Ti Ti Ti Ti Ti Si Si Ti Ti Ti Ti Si Si Si Si Ti Ti Ti Ti Y B B B B B B B B B B B B Y B B B B B B B B B B B B Y B B B B B B B B B B B B Y B B B B B B B B B B B B", "substrate_atoms": 32, "positions_from_the_learned_potential_A": [[3.82, 1.92, 7.0], [1.28, 5.53, 7.0], [3.84, 4.53, 6.9], [1.26, 2.92, 6.9], [3.83, 6.5, 8.48], [1.27, 0.94, 8.48], [5.1, 3.72, 9.05], [2.55, 3.72, 9.04], [1.28, 5.99, 9.43], [3.83, 1.45, 9.43], [3.83, 5.18, 10.81], [1.28, 2.25, 10.81], [5.1, 0.0, 11.2], [2.55, 0.0, 11.2], [1.28, 4.65, 11.71], [3.83, 2.79, 11.71], [3.82, 5.58, 13.31], [1.28, 1.87, 13.34], [3.83, 0.81, 13.31], [1.27, 6.64, 13.32], [3.81, 2.81, 14.87], [1.27, 4.64, 14.91], [5.1, 0.02, 15.46], [2.55, 0.03, 15.44], [1.26, 2.3, 15.87], [3.82, 5.15, 15.78], [3.88, 1.55, 17.16], [1.28, 5.97, 17.19], [5.09, 3.81, 17.77], [2.54, 3.76, 17.74], [1.41, 0.97, 18.14], [3.81, 6.52, 17.88], [4.07, 2.76, 28.94], [0.63, 6.49, 28.77], [2.37, 6.48, 28.84], [1.68, 2.77, 28.15], [3.25, 0.33, 28.23], [4.93, 5.12, 28.25], [3.25, 5.19, 28.24], [4.92, 0.41, 28.25], [2.42, 1.48, 27.3], [0.66, 3.92, 27.37], [2.42, 4.05, 27.3], [0.66, 1.61, 27.37], [4.2, 6.48, 27.35], [1.59, 6.48, 26.36], [3.25, 2.77, 26.39], [4.92, 2.76, 26.37], [4.16, 6.48, 25.59], [0.71, 4.04, 25.56], [2.44, 1.48, 25.52], [0.71, 1.49, 25.56], [2.44, 4.05, 25.52], [5.0, 5.23, 24.68], [3.27, 0.29, 24.68], [5.01, 0.3, 24.69], [3.27, 5.24, 24.68], [1.58, 2.76, 24.67], [4.14, 2.77, 23.79], [0.76, 6.49, 23.8], [2.43, 6.48, 23.77], [1.55, 2.77, 22.91], [3.26, 0.32, 22.9], [5.02, 5.24, 22.91], [3.29, 5.2, 22.92], [5.0, 0.29, 22.92], [2.46, 1.5, 22.0], [0.75, 4.08, 22.03], [2.49, 4.02, 22.02], [0.74, 1.46, 22.08], [4.08, 6.48, 22.05], [1.62, 6.46, 21.25], [3.42, 2.76, 21.26], [5.07, 2.78, 21.08], [4.0, 6.42, 20.31], [0.77, 4.19, 20.25], [2.58, 1.81, 20.12], [0.8, 1.35, 20.37], [2.58, 3.75, 20.17], [0.09, 5.54, 19.4], [3.44, 0.59, 19.32], [5.09, 0.0, 19.55], [3.54, 4.95, 19.41], [1.22, 2.77, 19.49]], "relaxed_positions_A": [[3.82, 1.92, 7.0], [1.28, 5.53, 7.0], [3.84, 4.53, 6.9], [1.26, 2.92, 6.9], [3.83, 6.5, 8.48], [1.27, 0.94, 8.48], [5.1, 3.72, 9.05], [2.55, 3.72, 9.04], [1.28, 5.99, 9.43], [3.83, 1.45, 9.43], [3.83, 5.18, 10.81], [1.28, 2.25, 10.81], [5.1, 0.0, 11.2], [2.55, 0.0, 11.2], [1.28, 4.65, 11.71], [3.83, 2.79, 11.71], [3.82, 5.58, 13.32], [1.27, 1.87, 13.36], [3.83, 0.8, 13.32], [1.27, 6.64, 13.33], [3.8, 2.83, 14.85], [1.26, 4.64, 14.91], [5.09, 0.02, 15.47], [2.55, 0.03, 15.47], [1.26, 2.29, 15.9], [3.79, 5.15, 15.8], [3.86, 1.57, 17.16], [1.27, 5.96, 17.21], [5.07, 3.83, 17.8], [2.52, 3.77, 17.8], [1.44, 0.96, 18.21], [3.8, 6.55, 17.93], [4.09, 2.77, 29.02], [0.65, 6.5, 28.84], [2.39, 6.49, 28.91], [1.7, 2.78, 28.22], [3.27, 0.34, 28.3], [4.95, 5.13, 28.33], [3.27, 5.2, 28.31], [4.94, 0.42, 28.32], [2.44, 1.49, 27.37], [0.67, 3.92, 27.44], [2.44, 4.06, 27.37], [0.68, 1.62, 27.44], [4.22, 6.49, 27.42], [1.61, 6.49, 26.43], [3.27, 2.77, 26.47], [4.94, 2.77, 26.44], [4.18, 6.49, 25.66], [0.73, 4.05, 25.63], [2.46, 1.48, 25.6], [0.73, 1.5, 25.64], [2.46, 4.06, 25.6], [5.02, 5.23, 24.76], [3.29, 0.3, 24.75], [5.02, 0.31, 24.76], [3.29, 5.25, 24.75], [1.6, 2.77, 24.74], [4.16, 2.78, 23.86], [0.79, 6.5, 23.87], [2.45, 6.49, 23.82], [1.54, 2.78, 22.98], [3.29, 0.34, 22.97], [5.04, 5.27, 22.96], [3.3, 5.19, 22.98], [5.03, 0.28, 22.98], [2.5, 1.55, 22.08], [0.78, 4.11, 22.07], [2.51, 4.0, 22.09], [0.78, 1.45, 22.12], [4.07, 6.48, 22.09], [1.64, 6.48, 21.28], [3.45, 2.75, 21.27], [5.1, 2.8, 21.12], [3.98, 6.42, 20.35], [0.8, 4.21, 20.27], [2.58, 1.8, 20.19], [0.77, 1.36, 20.4], [2.61, 3.74, 20.21], [0.11, 5.56, 19.43], [3.41, 0.53, 19.44], [5.08, 0.03, 19.6], [3.59, 4.93, 19.42], [1.22, 2.78, 19.52]], "largest_force_eV_per_A": 0.032}, "run_times": ["structure search with the learned potential PET-MAD and D3 (84 atoms): 457 s on 16 vCPUs (AMD EPYC).", "r²SCAN+rVV10 relaxation of a slab in our DFT code, 8 runs (32 to 84 atoms): 35 to 88 s each on 16 vCPUs (AMD EPYC, Intel Xeon).", "r²SCAN+rVV10 single point of a slab in our DFT code, 7 runs (32 to 84 atoms): 18 to 51 s each on 16 vCPUs (AMD EPYC, Intel Xeon)."]}